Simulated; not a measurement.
{"formula": "CaCr(PO4)2", "space_group": "C2/m", "property": "dielectric response", "method": {"name": "PBEsol+U (U = 2.8 eV on Cr) perturbation theory, at 0 K, in its magnetic order", "program": "dft", "known_error": "In our tests of PBEsol on magnetic insulators, nearly all with a U, the electronic permittivity was typically 17% above the measured one (17 crystals, whose mean errors ran from 5 to 40%), and the static one typically 15% off, mostly too high, and at worst by about 43% (19, many measured at room temperature)."}, "notes": ["The remaining notes are on the crystal's structure and ground state.", "r²SCAN+U can choose the wrong magnetic order, or give one to a crystal that really has none."], "caution": "Some of these results are doubtful; see the notes after them.", "structure": {"cell": {"a": 7.754, "b": 5.186, "c": 6.99, "beta": 93.07}, "sites": [["Ca", "2a", 0, 0, 0], ["Cr", "2c", 0, 0, 0.5], ["P", "4i", 0.3665, 0, 0.7227], ["O", "4i", 0.2345, 0, 0.5476], ["O", "4i", 0.292, 0, 0.9164], ["O", "8j", 0.0221, 0.2539, 0.2971]], "relaxed_in": "r²SCAN+U (U = 1 eV on Cr)", "starting_structure": "a calculated one from the Alexandria database"}, "values": {"static_permittivity": null, "electronic_permittivity": null, "ionic_permittivity": null, "refractive_index": null, "principal_refractive_indices": null, "birefringence": null, "reflectance_below_the_gap": null, "electronic_polarisability_Å3_per_formula_unit": null, "static_permittivity_tensor": null, "electronic_permittivity_tensor": null, "born_charges_e": null, "infrared_active_frequencies_cm-1": null, "permittivity_that_each_adds": null, "other_optical_frequencies_cm-1": null, "highest_polar_longitudinal_frequency_cm-1": null}, "ground_state": {"method": "r²SCAN+U", "program": "dft", "energy_above_hull_meV_per_atom": 13, "magnetic_order": "ferromagnetic", "kind_of_order_is_decided_in_this_method": false}, "notes_on_the_results": {"notes": ["In r²SCAN+U the gap is under 0.3 eV, so the crystal was relaxed again in PBEsol+U, with a U of 2.8 eV on Cr. These results are for that crystal, and the structure that is given is the one from which it began. The new cell is 0.1% smaller, and its gap on the k-mesh is 0.17 eV.", "The numbers that follow are only as calculated, and are too unsure to count as results. In PBEsol+U the least direct gap is only 0.30 eV, just under our limit of 0.3 eV, below which the response to a field may not be converged.", "Electronic permittivity ε∞, with the ions held: 5.96 along b, and from 4.39 to 10.05 in the plane of a and c, with a mean of 6.80. Well below the gap and above the vibrations, the mean gives a refractive index of 2.607, and the birefringence is 1.075. The least direct gap is only 0.30 eV in PBEsol+U, whose gaps are usually too narrow, so the electronic permittivity and the figures that grow with it may be too large. In our tests r²SCAN's ε∞ was 7% above measurement in GaAs, but 29% in Cu₂O, whose band edge has d states.", "Born charges in e, as means over directions: Ca +2.74 (principal values +2.24, +2.45 and +3.54), Cr +5.00 (principal values +3.17, +5.00 and +6.82), P +4.36 (principal values +2.74, +4.79 and +5.55), O1 −2.19 (principal values −4.76, −1.07 and −0.72), O2 −1.83 (principal values −2.39, −1.65 and −1.44), O3 −2.11 (principal values −3.78, −1.56 and −0.98).", "The static permittivity is too unsure to count as a result. A polar vibration, at 16i cm⁻¹, is too near zero to tell whether the crystal would distort, since for such a vibration a real frequency under 28 cm⁻¹ can't be told from an imaginary one. From the electrons and the real vibrations alone, the static permittivity would be 11.5 along b, and from 9.09 to 19.7 in the plane of a and c, with a mean of 13.4. That leaves out a polar vibration that came out imaginary or at zero, so a real crystal's value may be far higher for a field along that vibration's dipole.", "Optical vibrations at Γ, without the longitudinal shift, run from 16i to 1148 cm⁻¹, and number 33. The lowest optical vibration's kinetic energy is 49% Ca and 49% O, and the highest one's 59% O and 41% P. With the field that a long polar wave brings, the highest frequency in any direction is 1152 cm⁻¹.", "By site, the lowest vibration's kinetic energy is 49% Ca, 32% O2 and 15% O3.", "The remaining notes are on the crystal's structure and ground state.", "The magnetic order is undecided, since the lowest states are too close to rank with confidence.", "The gap depends on the order: in r²SCAN+U and on the same k-points, another state, with opposed spins and no net moment, has a gap that is 0.29 eV wider.", "In our tests on oxides of tetravalent or pentavalent Cr, so narrow a gap in r²SCAN with a U was typically a quarter of HSE06's. So it may be several times too narrow, though the only one that we could set against measurement was too wide."]}, "run_times": {"this_property": ["PBEsol+U single point, 9 runs (12 atoms, spin-polarised): from 8 s (48 k-points, light settings) to 22 s (288 k-points) on 4 vCPUs (AMD EPYC), summing to 1.8 min.", "PBEsol+U single point (12 atoms, 384 k-points, spin-polarised): 14 s on 16 vCPUs (AMD EPYC).", "PBEsol+U search for the lowest filling of the orbitals, 2 runs (12 atoms, spin-polarised, light settings): 5 s (18 k-points) and 53 s (24 k-points) on 4 vCPUs (AMD EPYC).", "PBEsol+U relaxation (12 atoms, 147 k-points, spin-polarised, 7 steps): 12 s on 16 vCPUs (AMD EPYC).", "PBEsol+U single point with band energies, 3 runs (12 atoms, 288 k-points, spin-polarised): from 12 s (bands at 30 k-points) to 21 s (bands at 244 k-points) on 16 vCPUs (AMD EPYC), summing to 46 s.", "PBEsol+U DFPT Γ-point phonons, permittivity and Born charges with their ground state (12 atoms, 288 k-points, 968-point k-mesh for the density and further k-points of its own for the field's response, spin-polarised): 3.5 min on 16 vCPUs (AMD EPYC).", "PBEsol+U DFPT Γ-point phonons with their ground state (12 atoms, 1,183 k-points, spin-polarised): 7.1 min on 16 vCPUs (AMD EPYC).", "Together these used 3.3 vCPU-hours."]}}